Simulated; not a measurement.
{"formula": "CsPt4O8", "space_group": "R-3m", "property": "Bader charges", "method": {"name": "r²SCAN, with Bader's analysis of the density", "program": "our DFT code", "known_error": "In our tests on over 100 crystals, our DFT code's and VASP's mean charges of an element differed by 0.01 e in the median, and by about 0.3 e at most, in perchlorates, where our DFT code's match a calculation with all the electrons."}, "notes": ["Sites are numbered by element in the order of the structure's list, and are given only where an element's atoms differ by 0.05 e or more.", "A Bader charge is not an oxidation state: in a salt it's usually smaller, and in an alloy it also counts how the atoms share the space.", "Our own script averages the atoms' charges, and gives any maximum of the density on a bond between two like atoms of a non-metal or metalloid to those atoms.", "Electrons between the atoms, as in an electride, count as an atom's unless the density has a maximum there.", "The values leave out spin–orbit coupling.", "The remaining notes are on the crystal's structure and ground state.", "Without a U, r²SCAN can turn an insulating oxide or halide with moments into a metal.", "r²SCAN can give a metal moments that are too large, or that the real one lacks, and can choose the wrong order."], "caution": "The crystal's structure or ground state is in some doubt; see the notes after the results.", "values": {"mean_charges_e": {"Cs": 0.93, "Pt": 1.49, "O": -0.86}, "charges_of_unlike_sites_e": {"Pt1": 1.57, "Pt2": 1.46}, "mean_basin_volumes_Å3": {"Cs": 36.9, "Pt": 14.4, "O": 13.1}}, "structure": {"cell": {"a": 6.313, "c": 20.982}, "sites": [["Cs", "3a", 0, 0, 0], ["Pt", "3b", 0, 0, 0.5], ["Pt", "9d", 0.5, 0, 0.5], ["O", "6c", 0, 0, 0.2098], ["O", "18h", 0.1638, 0.8362, 0.5458]], "relaxed_in": "r²SCAN", "starting_structure": "a calculated one from the Alexandria database"}, "ground_state": {"method": "r²SCAN", "program": "our DFT code", "energy_above_hull_meV_per_atom": 37, "magnetic_order": "ferromagnetic", "kind_of_order_is_decided_in_this_method": false}, "notes_on_the_results": {"notes": ["The basins leave out 18% of the cell, where the density is under 0.001 electrons per bohr³.", "The remaining notes are on the crystal's structure and ground state.", "The magnetic order is undecided, since the lowest states are too close to rank with confidence.", "The ground state's Fermi level lies about 0.1 eV above a gap of about 1.8 eV, with 1 electron between them for every 13 atoms."]}, "run_times": {"this_property": ["Our DFT code, r²SCAN single point with Bader charges (13 atoms, 8×8×8 k-mesh, spin-polarised): 28 s on 16 vCPUs (Intel Xeon)."]}}